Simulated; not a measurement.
{"formula": "K3Zn2Cl2F5", "space_group": "I4/mmm", "property": "band gap", "method": {"name": "HSE06, without phonons or spin–orbit coupling, but for the values that name the coupling", "program": "dft"}, "values": {"band_gap_eV": 6.04, "gap_type": "direct", "valence_top_at": "Γ", "conduction_bottom_at": "Γ", "least_direct_gap_eV": 6.04, "band_gap_with_spin_orbit_eV": 6.03}, "structure": {"cell": {"a": 4.189, "c": 22.896}, "sites": [["K", "2a", 0, 0, 0], ["K", "4e", 0, 0, 0.1661], ["Zn", "4e", 0, 0, 0.4131], ["Cl", "4e", 0, 0, 0.3092], ["F", "2b", 0, 0, 0.5], ["F", "8g", 0, 0.5, 0.0841]], "relaxed_in": "r²SCAN", "starting_structure": "a calculated one, made by putting other elements into a structure from the Materials Project or the Crystallography Open Database and relaxing it with the learned potential PET-OMat"}, "ground_state": {"method": "r²SCAN", "program": "dft", "energy_above_hull_meV_per_atom": 15, "band_gap_eV": 4.81, "magnetic_order": "none"}, "notes_on_the_results": {"notes": ["The gap with spin–orbit coupling is HSE06's, less the 0.01 eV that the coupling takes from the gap in r²SCAN on this structure."], "on_the_method": {"known_error": "In our tests on 19 halides to which it gave over 6 eV, HSE06 was 2 eV narrower than the measured gap on average."}}, "run_times": {"this_property": ["HSE06 single point with band energies (12 atoms, 25 k-points, bands at 4 k-points): 13 s on 16 vCPUs (Intel Xeon).", "r²SCAN+SOC single point with band energies (12 atoms, 49 k-points, with a search for the band edges over many further k-points): 17 s on 16 vCPUs (Intel Xeon).", "Together these used 8.0 vCPU-minutes.", "Of these, the runs added for a study of the band edges with spin–orbit coupling (methods run: r²SCAN+SOC) used 4.5 vCPU-minutes.", "A calculation may also rest on runs that weren't added for it."]}}